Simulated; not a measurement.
{"material": "β-Ga₂O₃/β-Al₁.₂₅In₀.₂₅Ga₀.₅O₃ on β-Al₀.₂₅Ga₁.₇₅O₃(010)", "family": "junctions of β-Ga₂O₃'s alloys", "design": {"substrate": "beta-Al0.25Ga1.75O3", "face": "010", "first": "beta-Ga2O3", "second": "beta-Al1.25In0.25Ga0.5O3"}, "junction": "β-Ga₂O₃/β-Al₁.₂₅In₀.₂₅Ga₀.₅O₃ on β-Al₀.₂₅Ga₁.₇₅O₃(010)", "structure": "β-gallia", "substrate": "β-Al₀.₂₅Ga₁.₇₅O₃", "face": "(010)", "method": {"program": "dft", "version": "0.2.0 for most permittivities and relaxations of superlattices", "settings": "PAW at 520 eV. Each layer is relaxed in r²SCAN as a strained bulk crystal. Its band edges are those of a dielectric-dependent hybrid, which is PBE0 with its share of exact exchange set once to the inverse of the layer's electronic permittivity in r²SCAN. r²SCAN adds the shifts from a finer k-mesh and from spin–orbit coupling. The potentials at the atoms of an r²SCAN superlattice line up the two layers, whose middles are held while the interfaces relax, and the barriers are the mean of its two interfaces'."}, "check_against_measurements": {"summary": "The barrier for electrons was compared with 10 measured junctions of β-(Al,Ga)₂O₃ on β-Ga₂O₃ (Bhuiyan et al., 2020, 2021 and 2023; Wakabayashi et al., 2018), each a valence offset from photoemission plus measured gaps, with up to 52% Al, which was rounded to eighths. Its mean error was 0.07 eV in a value and 0.12 eV in a change between two junctions, but nine of the ten come from one laboratory and are uncertain by 0.15 to 0.2 eV, and four are on (100), which isn't offered here since its calculated value depends by up to 0.2 eV on where the alloy's cell is cut. The barrier for holes, on which the type of alignment rests, failed its check, and the face's effect, alloys with In or more Al, other substrates and the gaps are unchecked.", "properties": {"barrier for electrons": {"bar": "met", "least_change_taken_as_resolved": "0.2 eV"}}, "failed": {"barrier for holes": "an error in a change of 0.133 eV, against a bar of 0.06 and 0.125 for predicting no change"}}, "warnings": "An alloy is one small ordered cell, the interfaces are undoped, and the atoms don't vibrate. Whether a layer could be grown, or would relax its strain, separate or take another structure, is untested.", "definitions": "The barrier for electrons is the second layer's conduction edge less the first's, and that for holes is the first's valence edge less the second's. Of the four methods, the last is the result, and the only one that the check against measurements speaks of. The substrate only sets the lattice in the plane. Strain is positive under tension, against a lattice that in an alloy is interpolated linearly between calculated ones.", "barriers_from_the_first_layer_into_the_second_eV": {"r²SCAN": {"electrons": 0.696, "holes": -0.172}, "HSE06": {"electrons": 0.613, "holes": -0.142}, "dielectric-dependent hybrid": {"electrons": 0.746, "holes": 0.113}, "that hybrid with spin–orbit coupling": {"electrons": 0.746, "holes": 0.112}}, "calculated_alignment": "straddling (type I)", "layers": [{"material": "β-Ga₂O₃", "is_an_ordered_model_of_an_alloy": false, "strains_along_the_cell_vectors_in_the_plane_percent": [-0.41, -0.46], "principal_strains_in_the_plane_percent": [-0.48, -0.41], "strain_along_the_growth_percent": 0.27, "mean_bonds_A": {"Ga–O": 1.994, "Ga–O in tetrahedra": 1.841}, "electronic_permittivity_r2scan": 3.76, "share_of_exact_exchange": 0.266, "orbitals_of_the_edges_r2scan": {"valence": {"O 2p": 0.986, "Ga 4p": 0.005, "Ga 3d": 0.007}, "conduction": {"O 2s": 0.32, "O 2p": 0.01, "Ga 4s": 0.66, "Ga 4p": 0.01}}, "gap_eV": {"r²SCAN": 3.076, "HSE06": 4.225, "dielectric-dependent hybrid": 5.106, "that hybrid with spin–orbit coupling": 5.107}, "structure_before_relaxing_A": {"symbols": ["O", "O", "O", "O", "O", "O", "O", "O", "O", "O", "O", "O", "Ga", "Ga", "Ga", "Ga", "Ga", "Ga", "Ga", "Ga"], "cell": [[5.785, 0.0, 0.0], [-2.9179, 11.843862, 0.0], [0.0, 0.0, 3.047079]], "positions": [[0.154896, 1.954237, 0.0], [2.752158, 2.048988, 0.0], [0.039466, 5.874555, 0.0], [2.827633, 5.969306, 0.0], [0.114941, 9.794874, 0.0], [2.712203, 9.889625, 0.0], [4.286583, 0.047375, 1.523539], [1.573892, 3.872943, 1.523539], [4.171153, 3.967694, 1.523539], [-1.304054, 7.876168, 1.523539], [1.293208, 7.970919, 1.523539], [-1.419484, 11.796486, 1.523539], [2.976424, 4.026913, 0.0], [-0.109324, 7.816949, 0.0], [1.349626, 1.895018, 1.523539], [1.517474, 9.948844, 1.523539], [4.336464, 1.065948, 0.0], [-1.469364, 10.777914, 0.0], [-0.010414, 4.855983, 1.523539], [2.877514, 6.987878, 1.523539]]}, "structure_after_relaxing_A": {"symbols": ["O", "O", "O", "O", "O", "O", "O", "O", "O", "O", "O", "O", "Ga", "Ga", "Ga", "Ga", "Ga", "Ga", "Ga", "Ga"], "cell": [[5.785, 0.0, 0.0], [-2.9179, 11.843862, 0.0], [0.0, 0.0, 3.047164]], "positions": [[0.150551, 1.952329, -0.0], [2.751075, 2.05019, -0.0], [0.031508, 5.878118, -0.0], [2.835592, 5.965744, -0.0], [0.116024, 9.793672, -0.0], [2.716549, 9.891533, -0.0], [4.294542, 0.043813, 1.523582], [1.574974, 3.871741, 1.523582], [4.175499, 3.969602, 1.523582], [-1.3084, 7.87426, 1.523582], [1.292125, 7.972121, 1.523582], [-1.427442, 11.800049, 1.523582], [2.973762, 4.039016, -0.0], [-0.106662, 7.804845, 0.0], [1.352288, 1.882915, 1.523582], [1.514812, 9.960947, 1.523582], [4.333182, 1.069778, -0.0], [-1.466082, 10.774084, 0.0], [-0.007132, 4.852153, 1.523582], [2.874232, 6.991709, 1.523582]]}}, {"material": "β-Al₁.₂₅In₀.₂₅Ga₀.₅O₃", "is_an_ordered_model_of_an_alloy": true, "strains_along_the_cell_vectors_in_the_plane_percent": [0.73, 0.34], "principal_strains_in_the_plane_percent": [0.07, 0.84], "strain_along_the_growth_percent": -0.34, "mean_bonds_A": {"In–O": 2.129, "Al–O": 1.952, "Al–O in tetrahedra": 1.785, "Ga–O in tetrahedra": 1.839}, "electronic_permittivity_r2scan": 3.31, "share_of_exact_exchange": 0.302, "orbitals_of_the_edges_r2scan": {"valence": {"O 2p": 0.978, "Al 3p": 0.013}, "conduction": {"O 2s": 0.276, "O 2p": 0.115, "In 5s": 0.18, "In 5p": 0.007, "Al 3s": 0.152, "Al 3p": 0.015, "Ga 4s": 0.25}}, "gap_eV": {"r²SCAN": 3.601, "HSE06": 4.696, "dielectric-dependent hybrid": 5.965, "that hybrid with spin–orbit coupling": 5.965}, "structure_before_relaxing_A": {"symbols": ["O", "O", "O", "O", "O", "O", "O", "O", "O", "O", "O", "O", "In", "Al", "Al", "Al", "Al", "Al", "Ga", "Ga"], "cell": [[5.785, 0.0, 0.0], [-2.9179, 11.843862, 0.0], [0.0, 0.0, 2.99681]], "positions": [[0.154896, 1.954237, 0.0], [2.752158, 2.048988, 0.0], [0.039466, 5.874555, 0.0], [2.827633, 5.969306, 0.0], [0.114941, 9.794874, 0.0], [2.712203, 9.889625, 0.0], [4.286583, 0.047375, 1.498405], [1.573892, 3.872943, 1.498405], [4.171153, 3.967694, 1.498405], [-1.304054, 7.876168, 1.498405], [1.293208, 7.970919, 1.498405], [-1.419484, 11.796486, 1.498405], [2.976424, 4.026913, 0.0], [-0.109324, 7.816949, 0.0], [1.349626, 1.895018, 1.498405], [1.517474, 9.948844, 1.498405], [4.336464, 1.065948, 0.0], [-1.469364, 10.777914, 0.0], [-0.010414, 4.855983, 1.498405], [2.877514, 6.987878, 1.498405]]}, "structure_after_relaxing_A": {"symbols": ["O", "O", "O", "O", "O", "O", "O", "O", "O", "O", "O", "O", "In", "Al", "Al", "Al", "Al", "Al", "Ga", "Ga"], "cell": [[5.785, 0.0, 0.0], [-2.9179, 11.843862, 0.0], [0.0, 0.0, 2.994796]], "positions": [[0.131343, 1.698733, 0.0], [2.702683, 1.826393, -0.0], [0.103911, 6.037183, 0.0], [2.863995, 6.146918, 0.0], [0.091547, 9.841936, 0.0], [2.675088, 9.962293, 0.0], [4.259897, 0.017363, 1.497398], [1.427371, 3.71538, 1.497398], [4.36467, 3.918893, 1.497398], [-1.204866, 7.962797, 1.497398], [1.28476, 8.112697, 1.497398], [-1.460113, 11.672566, 1.497398], [2.94779, 4.014242, 0.0], [-0.046363, 7.925253, 0.0], [1.284866, 1.698968, 1.497398], [1.482055, 10.021408, 1.497398], [4.298935, 0.960659, -0.0], [-1.499795, 10.73519, -0.0], [0.045089, 4.967505, 1.497398], [2.918134, 7.202242, 1.497398]]}}], "superlattice": {"thicknesses_A": {"β-Al₁.₂₅In₀.₂₅Ga₀.₅O₃": 10.5, "β-Ga₂O₃": 10.7}, "atoms_held": [2, 5, 9, 12, 16, 19, 22, 25, 29, 32, 36, 39, 44, 47, 50, 53, 58, 61, 64, 67, 71, 74, 78, 81, 85, 88, 93, 96, 100, 103, 107, 110, 113, 116, 121, 124, 127, 130, 135, 138], "structure_before_relaxing_A": {"symbols": ["O", "O", "O", "O", "O", "O", "O", "O", "O", "O", "O", "O", "O", "O", "O", "O", "O", "O", "O", "O", "O", "O", "O", "O", "O", "O", "O", "O", "O", "O", "O", "O", "O", "O", "O", "O", "O", "O", "O", "O", "O", "O", "In", "In", "In", "In", "Al", "Al", "Al", "Al", "Al", "Al", "Al", "Al", "Al", "Al", "Al", "Al", "Al", "Al", "Al", "Al", "Al", "Ga", "Ga", "Ga", "Ga", "Ga", "Ga", "Ga", "O", "O", "O", "O", "O", "O", "O", "O", "O", "O", "O", "O", "O", "O", "O", "O", "O", "O", "O", "O", "O", "O", "O", "O", "O", "O", "O", "O", "O", "O", "O", "O", "O", "O", "O", "O", "O", "O", "O", "O", "O", "O", "Ga", "Ga", "Ga", "Ga", "Ga", "Ga", "Ga", "Ga", "Ga", "Ga", "Ga", "Ga", "Ga", "Ga", "Ga", "Ga", "Ga", "Ga", "Ga", "Ga", "Ga", "Ga", "Ga", "Ga", "Ga", "Ga", "Ga", "Ga"], "cell": [[5.785, 0.0, 0.0], [-2.9179, 11.843862, 0.0], [0.0, 0.0, 21.14686]], "positions": [[0.131343, 1.698733, 0.0], [0.131343, 1.698733, 2.994796], [0.131343, 1.698733, 5.989592], [0.131343, 1.698733, 8.984388], [2.702683, 1.826393, 2.994796], [2.702683, 1.826393, 5.989592], [2.702683, 1.826393, 8.984388], [0.103911, 6.037183, 0.0], [0.103911, 6.037183, 2.994796], [0.103911, 6.037183, 5.989592], [0.103911, 6.037183, 8.984388], [2.863995, 6.146918, 2.994796], [2.863995, 6.146918, 5.989592], [2.863995, 6.146918, 8.984388], [0.091547, 9.841936, 0.0], [0.091547, 9.841936, 2.994796], [0.091547, 9.841936, 5.989592], [0.091547, 9.841936, 8.984388], [2.675088, 9.962293, 2.994796], [2.675088, 9.962293, 5.989592], [2.675088, 9.962293, 8.984388], [4.259897, 0.017363, 1.497398], [4.259897, 0.017363, 4.492194], [4.259897, 0.017363, 7.48699], [1.427371, 3.71538, 1.497398], [1.427371, 3.71538, 4.492194], [1.427371, 3.71538, 7.48699], [1.427371, 3.71538, 10.481786], [4.36467, 3.918893, 1.497398], [4.36467, 3.918893, 4.492194], [4.36467, 3.918893, 7.48699], [-1.204866, 7.962797, 1.497398], [-1.204866, 7.962797, 4.492194], [-1.204866, 7.962797, 7.48699], [-1.204866, 7.962797, 10.481786], [1.28476, 8.112697, 1.497398], [1.28476, 8.112697, 4.492194], [1.28476, 8.112697, 7.48699], [-1.460113, 11.672566, 1.497398], [-1.460113, 11.672566, 4.492194], [-1.460113, 11.672566, 7.48699], [-1.460113, 11.672566, 10.481786], [2.94779, 4.014242, 0.0], [2.94779, 4.014242, 2.994796], [2.94779, 4.014242, 5.989592], [2.94779, 4.014242, 8.984388], [-0.046363, 7.925253, 2.994796], [-0.046363, 7.925253, 5.989592], [-0.046363, 7.925253, 8.984388], [1.284866, 1.698968, 1.497398], [1.284866, 1.698968, 4.492194], [1.284866, 1.698968, 7.48699], [1.482055, 10.021408, 1.497398], [1.482055, 10.021408, 4.492194], [1.482055, 10.021408, 7.48699], [1.482055, 10.021408, 10.481786], [4.298935, 0.960659, 0.0], [4.298935, 0.960659, 2.994796], [4.298935, 0.960659, 5.989592], [4.298935, 0.960659, 8.984388], [-1.499795, 10.73519, 2.994796], [-1.499795, 10.73519, 5.989592], [-1.499795, 10.73519, 8.984388], [0.045089, 4.967505, 1.497398], [0.045089, 4.967505, 4.492194], [0.045089, 4.967505, 7.48699], [2.918134, 7.202242, 1.497398], [2.918134, 7.202242, 4.492194], [2.918134, 7.202242, 7.48699], [2.918134, 7.202242, 10.481786], [0.150551, 1.952329, 12.005368], [0.150551, 1.952329, 15.052532], [0.150551, 1.952329, 18.099696], [2.751075, 2.05019, 12.005368], [2.751075, 2.05019, 15.052532], [2.751075, 2.05019, 18.099696], [2.751075, 2.05019, 0.0], [0.031508, 5.878118, 12.005368], [0.031508, 5.878118, 15.052532], [0.031508, 5.878118, 18.099696], [2.835592, 5.965744, 12.005368], [2.835592, 5.965744, 15.052532], [2.835592, 5.965744, 18.099696], [2.835592, 5.965744, 0.0], [0.116024, 9.793672, 12.005368], [0.116024, 9.793672, 15.052532], [0.116024, 9.793672, 18.099696], [2.716549, 9.891533, 12.005368], [2.716549, 9.891533, 15.052532], [2.716549, 9.891533, 18.099696], [2.716549, 9.891533, 0.0], [4.294542, 0.043813, 10.481786], [4.294542, 0.043813, 13.52895], [4.294542, 0.043813, 16.576114], [4.294542, 0.043813, 19.623278], [1.574974, 3.871741, 13.52895], [1.574974, 3.871741, 16.576114], [1.574974, 3.871741, 19.623278], [4.175499, 3.969602, 10.481786], [4.175499, 3.969602, 13.52895], [4.175499, 3.969602, 16.576114], [4.175499, 3.969602, 19.623278], [-1.3084, 7.87426, 13.52895], [-1.3084, 7.87426, 16.576114], [-1.3084, 7.87426, 19.623278], [1.292125, 7.972121, 10.481786], [1.292125, 7.972121, 13.52895], [1.292125, 7.972121, 16.576114], [1.292125, 7.972121, 19.623278], [-1.427442, 11.800049, 13.52895], [-1.427442, 11.800049, 16.576114], [-1.427442, 11.800049, 19.623278], [2.973762, 4.039016, 12.005368], [2.973762, 4.039016, 15.052532], [2.973762, 4.039016, 18.099696], [-0.106662, 7.804845, 12.005368], [-0.106662, 7.804845, 15.052532], [-0.106662, 7.804845, 18.099696], [-0.106662, 7.804845, 0.0], [1.352288, 1.882915, 10.481786], [1.352288, 1.882915, 13.52895], [1.352288, 1.882915, 16.576114], [1.352288, 1.882915, 19.623278], [1.514812, 9.960947, 13.52895], [1.514812, 9.960947, 16.576114], [1.514812, 9.960947, 19.623278], [4.333182, 1.069778, 12.005368], [4.333182, 1.069778, 15.052532], [4.333182, 1.069778, 18.099696], [-1.466082, 10.774084, 12.005368], [-1.466082, 10.774084, 15.052532], [-1.466082, 10.774084, 18.099696], [-1.466082, 10.774084, 0.0], [-0.007132, 4.852153, 10.481786], [-0.007132, 4.852153, 13.52895], [-0.007132, 4.852153, 16.576114], [-0.007132, 4.852153, 19.623278], [2.874232, 6.991709, 13.52895], [2.874232, 6.991709, 16.576114], [2.874232, 6.991709, 19.623278]]}, "structure_after_relaxing_A": {"symbols": ["O", "O", "O", "O", "O", "O", "O", "O", "O", "O", "O", "O", "O", "O", "O", "O", "O", "O", "O", "O", "O", "O", "O", "O", "O", "O", "O", "O", "O", "O", "O", "O", "O", "O", "O", "O", "O", "O", "O", "O", "O", "O", "In", "In", "In", "In", "Al", "Al", "Al", "Al", "Al", "Al", "Al", "Al", "Al", "Al", "Al", "Al", "Al", "Al", "Al", "Al", "Al", "Ga", "Ga", "Ga", "Ga", "Ga", "Ga", "Ga", "O", "O", "O", "O", "O", "O", "O", "O", "O", "O", "O", "O", "O", "O", "O", "O", "O", "O", "O", "O", "O", "O", "O", "O", "O", "O", "O", "O", "O", "O", "O", "O", "O", "O", "O", "O", "O", "O", "O", "O", "O", "O", "Ga", "Ga", "Ga", "Ga", "Ga", "Ga", "Ga", "Ga", "Ga", "Ga", "Ga", "Ga", "Ga", "Ga", "Ga", "Ga", "Ga", "Ga", "Ga", "Ga", "Ga", "Ga", "Ga", "Ga", "Ga", "Ga", "Ga", "Ga"], "cell": [[5.785, 0.0, 0.0], [-2.9179, 11.843862, 0.0], [0.0, 0.0, 21.14686]], "positions": [[0.111437, 1.776695, 0.054463], [0.122171, 1.730858, 3.01277], [0.131343, 1.698733, 5.989592], [0.097888, 1.770599, 8.926668], [2.704854, 1.837409, 3.015131], [2.702683, 1.826393, 5.989592], [2.728433, 1.858804, 8.934483], [0.061144, 5.917382, -0.045848], [0.097509, 6.016188, 2.983648], [0.103911, 6.037183, 5.989592], [0.066979, 5.991497, 9.016917], [2.858655, 6.131078, 3.009084], [2.863995, 6.146918, 5.989592], [2.840791, 6.127391, 8.968584], [0.133534, 9.832096, 0.038667], [0.092201, 9.84356, 3.001036], [0.091547, 9.841936, 5.989592], [0.084386, 9.822141, 8.988272], [2.676887, 9.962214, 3.011693], [2.675088, 9.962293, 5.989592], [2.673866, 9.95973, 8.965571], [4.271484, 0.017029, 1.509607], [4.259897, 0.017363, 4.492194], [4.256683, 0.006484, 7.47742], [1.452851, 3.718404, 1.480691], [1.427371, 3.71538, 4.492194], [1.445946, 3.725321, 7.503972], [1.50619, 3.821717, 10.593614], [4.354332, 3.898707, 1.466804], [4.36467, 3.918893, 4.492194], [4.357732, 3.931929, 7.507298], [-1.233298, 7.951183, 1.558032], [-1.204866, 7.962797, 4.492194], [-1.204366, 7.951544, 7.485087], [-1.258915, 7.920126, 10.443739], [1.286675, 8.090819, 1.567976], [1.28476, 8.112697, 4.492194], [1.279332, 8.101263, 7.481133], [-1.457446, 11.735929, 1.567219], [-1.460113, 11.672566, 4.492194], [-1.460071, 11.681668, 7.48333], [-1.447352, 11.71122, 10.428196], [2.973854, 4.025665, -0.065032], [2.957277, 4.015743, 2.986228], [2.94779, 4.014242, 5.989592], [2.976471, 4.026324, 9.04156], [-0.039878, 7.908753, 3.011257], [-0.046363, 7.925253, 5.989592], [-0.055114, 7.889667, 8.983455], [1.295398, 1.746366, 1.532812], [1.284866, 1.698968, 4.492194], [1.298603, 1.720631, 7.463549], [1.472295, 10.008459, 1.53802], [1.482055, 10.021408, 4.492194], [1.480858, 10.010082, 7.479341], [1.477961, 9.988871, 10.451035], [4.305095, 0.988074, 0.033493], [4.300643, 0.970566, 3.004287], [4.298935, 0.960659, 5.989592], [4.30035, 0.963988, 8.957606], [-1.499439, 10.728044, 3.011688], [-1.499795, 10.73519, 5.989592], [-1.499836, 10.723219, 8.964435], [0.047178, 4.925888, 1.499], [0.045089, 4.967505, 4.492194], [0.054198, 4.959996, 7.490153], [2.901754, 7.183645, 1.509653], [2.918134, 7.202242, 4.492194], [2.916975, 7.195913, 7.489077], [2.88611, 7.109771, 10.508507], [0.141587, 1.858032, 12.002574], [0.150551, 1.952329, 15.052532], [0.148125, 1.895046, 18.096523], [2.734613, 2.017105, 12.007349], [2.751075, 2.05019, 15.052532], [2.735277, 2.026358, 18.096681], [2.726238, 1.860726, 0.049402], [0.06066, 5.945689, 12.044615], [0.031508, 5.878118, 15.052532], [0.054272, 5.923529, 18.066263], [2.841132, 5.999628, 11.98715], [2.835592, 5.965744, 15.052532], [2.840656, 5.977122, 18.115137], [2.851236, 6.132354, 0.013758], [0.129126, 9.82067, 11.962584], [0.116024, 9.793672, 15.052532], [0.122721, 9.813292, 18.088594], [2.665406, 9.902712, 11.932428], [2.716549, 9.891533, 15.052532], [2.706893, 9.887529, 18.109658], [2.6743, 9.892287, 0.070346], [4.270746, 0.003763, 10.441769], [4.283157, 0.034531, 13.533684], [4.294542, 0.043813, 16.576114], [4.289986, 0.065644, 19.673731], [1.565958, 3.866224, 13.533443], [1.574974, 3.871741, 16.576114], [1.51391, 3.816611, 19.526107], [4.268221, 3.948166, 10.670502], [4.17688, 3.980707, 13.555227], [4.175499, 3.969602, 16.576114], [4.259622, 3.926778, 19.453513], [-1.316527, 7.905777, 13.526572], [-1.3084, 7.87426, 16.576114], [-1.293031, 7.937677, 19.615558], [1.290548, 8.071294, 10.431866], [1.295029, 7.990553, 13.52661], [1.292125, 7.972121, 16.576114], [1.286048, 8.016522, 19.619217], [-1.438176, 11.768586, 13.513431], [-1.427442, 11.800049, 16.576114], [-1.445048, 11.743193, 19.626611], [2.955621, 4.029027, 12.065792], [2.973762, 4.039016, 15.052532], [2.958736, 4.0211, 18.049808], [-0.103164, 7.857479, 12.003249], [-0.106662, 7.804845, 15.052532], [-0.096793, 7.840488, 18.088709], [-0.087063, 7.857984, -0.00455], [1.295197, 1.789764, 10.460431], [1.343861, 1.85133, 13.517556], [1.352288, 1.882915, 16.576114], [1.293322, 1.807447, 19.648678], [1.520282, 9.967259, 13.516218], [1.514812, 9.960947, 16.576114], [1.514029, 9.995379, 19.645303], [4.302476, 1.020447, 11.98116], [4.333182, 1.069778, 15.052532], [4.313723, 1.053036, 18.114755], [-1.49323, 10.746205, 11.982738], [-1.466082, 10.774084, 15.052532], [-1.47355, 10.76234, 18.086885], [-1.491282, 10.75309, 0.024293], [0.011589, 4.926998, 10.529376], [-0.008516, 4.86397, 13.528686], [-0.007132, 4.852153, 16.576114], [0.006057, 4.893356, 19.56873], [2.874533, 7.001011, 13.529875], [2.874232, 6.991709, 16.576114], [2.883486, 7.075356, 19.594809]]}}, "run_times": ["r²SCAN relaxation of a strained layer in the DFT code, 2 runs (20 atoms): 21 to 33 s each on 16 vCPUs (AMD EPYC).", "r²SCAN bands and permittivity of a strained layer in the DFT code, 2 runs (20 atoms): 90 to 116 s each on 16 vCPUs (AMD EPYC, Intel Xeon).", "r²SCAN, HSE06, dielectric-dependent hybrid and spin–orbit levels of a strained layer in the DFT code, 2 runs (20 atoms): 97 to 137 s each on 16 vCPUs (AMD EPYC, Intel Xeon).", "r²SCAN relaxation of the superlattice (140 atoms): 93 s on 16 vCPUs (AMD EPYC)."]}